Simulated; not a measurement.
{"series": "added Cl (1/4 for each (1×1) cell), on bare fcc (100) faces of the class: metal", "what_changes": "the material, and with it the slab's cell and thickness", "about": "These values are gathered from the members' own records, and the series may have further members that aren't given here. A pair of members is compared in the methods that have both. The methods disagree on it if two put it in opposite orders, each by more than any stated margin, and it's otherwise too close to tell if one is within that margin. Signs are counted likewise. A percentage is null where the mean size is within the margin. Agreement between methods doesn't show that they're right.", "quantities": [{"quantity": "the mean energy of 1/2 Cl₂(g) → Cl(surface), in eV", "methods_and_checks": ["r²SCAN+rVV10, on the lowest structures that a search on learned potentials and DFT's relaxations found. A mean or a change counts from the starting surface. RPBE and rev-vdW-DF2 are single points on the r²SCAN+rVV10 structures and lattice, and of those only rev-vdW-DF2 has dispersion. The cell keeps the untreated lattice, so a modified layer can be strained. Energies have no zero-point, thermal or spin–orbit terms, and none is a barrier. Against measurements, r²SCAN+rVV10 overbound atoms on metals by a mean 12% of their bonds (28% for halogens), where RPBE erred by 5%, and its shifts of levels were off by 38%. Both missed our marks."], "members": [{"member": "bare Ag(100), at 3.0 per nm²", "note": "The added atoms lie on the surface, and break none of its back bonds.", "r²SCAN+rVV10": -2.18, "RPBE": -1.38, "rev-vdW-DF2": -1.8}, {"member": "bare Al(100), at 3.1 per nm²", "note": "Back bonds broken in the cell: 14. Added atoms that lie beneath a neighbour: 0. Atoms other than H, N, O, S and halogens that lie over 1.2 Å from the starting places that they best match: 2 Al (up to 4.7 Å; 2 lifted by over 1.5 Å, and at most 2.0). New bonds among the surface's own atoms: 3 Al–Al.", "r²SCAN+rVV10": -2.36, "RPBE": -1.96, "rev-vdW-DF2": -2.21}, {"member": "bare Au(100), at 3.0 per nm²", "note": "The added atoms lie on the surface, and break none of its back bonds.", "r²SCAN+rVV10": -1.6, "RPBE": -0.84, "rev-vdW-DF2": -1.31}, {"member": "bare Cu(100), at 3.9 per nm²", "note": "The added atoms lie on the surface, and break none of its back bonds.", "r²SCAN+rVV10": -2.5, "RPBE": -1.66, "rev-vdW-DF2": -2.1}, {"member": "bare Ir(100), at 3.4 per nm²", "note": "The added atoms lie on the surface, and break none of its back bonds.", "r²SCAN+rVV10": -2.34, "RPBE": -1.59, "rev-vdW-DF2": -2.07}, {"member": "bare Pd(100), at 3.3 per nm²", "note": "The added atoms lie on the surface, and break none of its back bonds. Its own record lists a doubt.", "r²SCAN+rVV10": -2.4, "RPBE": -1.51, "rev-vdW-DF2": -2.06}, {"member": "bare Rh(100), at 3.5 per nm²", "note": "The added atoms lie on the surface, and break none of its back bonds. Its own record lists a doubt.", "r²SCAN+rVV10": -2.72, "RPBE": -1.8, "rev-vdW-DF2": -2.37}], "agreement": {"margin": 0.03, "all methods": {"on_each_member's_sign": {"agree": 7, "disagree": 0}, "on_each_pair's_order": {"agree": 15, "disagree": 4, "too_close_to_tell": 2}}, "RPBE against r²SCAN+rVV10": {"on_each_member's_sign": {"agree": 7, "disagree": 0}, "on_each_pair's_order": {"agree": 16, "disagree": 4, "too_close_to_tell": 1}, "mean_difference": 0.766, "mean_absolute_difference_as_percent_of_the_mean_size": 33.3, "mean_absolute_difference_in_changes_between_members_as_percent_of_their_mean_size": 47.3}, "rev-vdW-DF2 against r²SCAN+rVV10": {"on_each_member's_sign": {"agree": 7, "disagree": 0}, "on_each_pair's_order": {"agree": 16, "disagree": 2, "too_close_to_tell": 3}, "mean_difference": 0.311, "mean_absolute_difference_as_percent_of_the_mean_size": 13.5, "mean_absolute_difference_in_changes_between_members_as_percent_of_their_mean_size": 25.4}}}, {"quantity": "the change of the work function, in eV", "methods_and_checks": [{"for": ["bare Ag(100), at 3.0 per nm²", "bare Au(100), at 3.0 per nm²", "bare Cu(100), at 3.9 per nm²", "bare Ir(100), at 3.4 per nm²", "bare Pd(100), at 3.3 per nm²", "bare Rh(100), at 3.5 per nm²"], "about": "r²SCAN+rVV10, on the lowest structures that a search on learned potentials and DFT's relaxations found. A mean or a change counts from the starting surface. RPBE and rev-vdW-DF2 are single points on the r²SCAN+rVV10 structures and lattice, and of those only rev-vdW-DF2 has dispersion. The cell keeps the untreated lattice, so a modified layer can be strained. Energies have no zero-point, thermal or spin–orbit terms, and none is a barrier. Against measurements, r²SCAN+rVV10 overbound atoms on metals by a mean 12% of their bonds (28% for halogens), where RPBE erred by 5%, and its shifts of levels were off by 38%. Both missed our marks."}, {"for": ["bare Al(100), at 3.1 per nm²"], "about": "r²SCAN+rVV10, on the lowest structures that a search on learned potentials and DFT's relaxations found. A mean or a change counts from the starting surface. RPBE and rev-vdW-DF2 are single points on the r²SCAN+rVV10 structures and lattice, and of those only rev-vdW-DF2 has dispersion. The cell keeps the untreated lattice, so a modified layer can be strained. Energies have no zero-point, thermal or spin–orbit terms, and none is a barrier. Against measurements, r²SCAN+rVV10 overbound atoms on metals by a mean 12% of their bonds (28% for halogens), where RPBE erred by 5%, and its shifts of levels were off by 38%. Both missed our marks. A rebuilt layer's shift of levels depends on the structure that its search ended in, which all the methods share. In 76 such layers a second search moved it by a mean 22% (0.24 eV) in r²SCAN+rVV10, and by up to 2 eV, with a change of sign. It moved 78 plain overlayers' shifts by a mean 4%, and seven of those by 0.05 to 0.5 eV."}], "members": [{"member": "bare Ag(100), at 3.0 per nm²", "r²SCAN+rVV10": 0.92, "RPBE": 0.93, "rev-vdW-DF2": 0.85}, {"member": "bare Al(100), at 3.1 per nm²", "r²SCAN+rVV10": 0.77, "RPBE": 0.79, "rev-vdW-DF2": 0.8}, {"member": "bare Au(100), at 3.0 per nm²", "r²SCAN+rVV10": 0.71, "RPBE": 0.71, "rev-vdW-DF2": 0.61}, {"member": "bare Cu(100), at 3.9 per nm²", "r²SCAN+rVV10": 0.34, "RPBE": 0.37, "rev-vdW-DF2": 0.32}, {"member": "bare Ir(100), at 3.4 per nm²", "r²SCAN+rVV10": -0.21, "RPBE": -0.18, "rev-vdW-DF2": -0.25}, {"member": "bare Pd(100), at 3.3 per nm²", "note": "Its own record lists a doubt.", "r²SCAN+rVV10": 0.19, "RPBE": 0.13, "rev-vdW-DF2": 0.03}, {"member": "bare Rh(100), at 3.5 per nm²", "note": "Its own record lists a doubt.", "r²SCAN+rVV10": -0.22, "RPBE": -0.21, "rev-vdW-DF2": -0.3}], "agreement": {"margin": 0.03, "all methods": {"on_each_member's_sign": {"agree": 6, "disagree": 0, "too_close_to_tell": 1}, "on_each_pair's_order": {"agree": 20, "disagree": 0, "too_close_to_tell": 1}}, "RPBE against r²SCAN+rVV10": {"on_each_member's_sign": {"agree": 7, "disagree": 0}, "on_each_pair's_order": {"agree": 20, "disagree": 0, "too_close_to_tell": 1}, "mean_difference": 0.00571, "mean_absolute_difference_as_percent_of_the_mean_size": 4.8, "mean_absolute_difference_in_changes_between_members_as_percent_of_their_mean_size": 5.8}, "rev-vdW-DF2 against r²SCAN+rVV10": {"on_each_member's_sign": {"agree": 6, "disagree": 0, "too_close_to_tell": 1}, "on_each_pair's_order": {"agree": 20, "disagree": 0, "too_close_to_tell": 1}, "mean_difference": -0.0629, "mean_absolute_difference_as_percent_of_the_mean_size": 14.9, "mean_absolute_difference_in_changes_between_members_as_percent_of_their_mean_size": 13.1}}}]}